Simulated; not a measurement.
{"material": "amorphous SiO₂/largely crystalline HfO₂ with an oxide layer of 75% P and 25% Po", "family": "dipole layers between amorphous silica and largely crystalline hafnia", "design": {"dopant": "P", "codopant": "Po", "share": 25}, "added_cations_1e14_per_cm2": {"P": 5.44, "Po": 1.81}, "method": "Learned potentials made this structure. NEP89 quenched the two films, and PET-MAD relaxed them, and then, with every mass set to 25 u, melted the middle of the stack at 5000 K, held it at 3200 K for 4.5 ps, cooled it to 1400 K in 9 ps and then to 100 K, and relaxed it. r²SCAN at 500 eV (PAW, Γ point, dipole correction) then relaxed it for up to 12 steps, towards 0.12 eV/Å. Atoms tagged 0 stayed where the potentials put them, and those tagged 2 moved as one body. The undoped stacks' and crystalline oxides' values were calculated beforehand in the DFT code, with the same PAW files. A threshold shift is the vacuum step of a blank, which is the same stack with a layer of HfO₂, less this stack's. In trials with P alone, no chain of bonds joined the silica to the hafnia in 3 of 16 cells. The shift of such a cell is that of two separate faces with the oxide between them, and not of a bonded gate stack.", "check_against_measurements": "This method missed its check: for six elements, differences between mean shifts were 0.32 V off, where 0.25 was allowed and predicting no change gives 0.44. That supports a large change's direction, and not its size. The other quantities are unchecked. No measured shift was compared for P. No measured shift was compared for Po.", "limits": "There is no silicon channel, gate metal or fixed charge, and the layer was put at the interface by hand. The potentials have no explicit long-range electrostatics. PET-MAD's energies favour large dipoles more than r²SCAN's do, so it probably exaggerates differences between layers. The slab's free faces can set its gap. The melt's height is fixed by an assumed volume for each oxide, which the added thickness mostly repeats.", "note": "This is one small glass. Its step scatters from glass to glass by 0.6 to 1.2 V, depending on the layer, so only the mean of many is a prediction. A state's shares are as the DFT code divides it among the atoms, and another division would give other shares.", "zero_of_the_shifts": "The blank only adds HfO₂ to HfO₂, which should shift nothing, yet its vacuum step lies 0.26 ± 0.05 V from that of the stack with no layer, for an unknown cause. So the zero of these shifts is unsure by about that much, and those from the blank were mostly more negative than the measured ones.", "threshold_shift_of_all_cells_V": {"mean": -1.216, "standard_error": 0.086, "cells": 121, "mean_from_the_stack_with_no_layer": -0.967}, "r2SCAN": {"vacuum_step_hafnia_less_silica_eV": -2.037, "slab_gap_eV": 3.864, "highest_filled_state_shares": {"O": 0.96, "Si": 0.03, "Hf": 0.01, "Po": 0.0, "P": 0.0}, "lowest_empty_state_shares": {"O": 0.45, "Si": 0.02, "Hf": 0.0, "Po": 0.48, "P": 0.04}, "threshold_shift_V": 0.26, "largest_force_left_eV_per_angstrom": 0.109, "dopants": {"P": {"effective_coordination_number": 3.95, "oxygen_bond_angstrom": 1.536, "share_of_its_oxygens_on_Si": 0.09, "share_of_its_oxygens_on_Hf": 0.73}, "Po": {"effective_coordination_number": 3.56, "oxygen_bond_angstrom": 2.071, "share_of_its_oxygens_on_Si": 0.57, "share_of_its_oxygens_on_Hf": 0.29}}, "Si_O_Si_bridges": 43, "oxygens_on_one_Si": 10, "O_O_bonds": 0}, "structure_from_the_learned_potentials": {"cell_angstrom": [10.5, 10.5, 31.0], "elements": "O O Si O Si Si Si O O O O Si O O O O O O O Si O Si O Si O Si Si O O Si O Si O O O O O Si O O Si O Si Si O O Si O O O O Si Si O O O Si O Si O O O O O O O O Si O Si Si O O O O O Hf O O Hf Hf Hf O O Hf O O O O O Hf O O Hf Hf Hf Hf O O O O O Hf O Hf O O O Hf O O O O O O O Hf Hf Hf Hf Hf O Hf Hf O O O O O O Hf O O Hf O O O Hf O O Hf O O O O Po Po O P O O O P O O O P O O O O O O O O O O O P P P", "tags": "101011100100100101101010100100100100001110111010000001001110011101100010112121111111211222211212121111211221211222221111112121111111211112211111111111111111111111111111111", "positions_angstrom": [[3.452, 1.171, 10.17], [4.858, 1.587, 7.862], [4.94, 6.798, 9.705], [4.294, 5.002, 6.94], [0.989, 3.438, 11.585], [2.601, 0.778, 11.492], [2.926, 5.485, 14.408], [9.667, 4.363, 6.345], [8.791, 8.791, 8.488], [1.447, 1.896, 11.701], [9.619, 6.216, 8.008], [8.195, 3.984, 6.966], [4.04, 5.59, 13.256], [8.882, 0.385, 5.394], [7.023, 5.058, 6.61], [10.355, 3.709, 10.426], [2.601, 3.229, 6.129], [2.852, 9.014, 13.935], [9.119, 0.521, 10.019], [2.325, 1.642, 6.23], [0.256, 3.859, 12.981], [7.65, 1.052, 6.239], [4.264, 5.784, 10.715], [9.894, 7.629, 8.745], [5.306, 8.84, 12.78], [5.708, 5.776, 7.197], [1.197, 8.036, 6.469], [1.565, 6.106, 13.791], [0.794, 8.129, 8.066], [0.125, 5.529, 6.914], [5.674, 8.023, 10.381], [8.999, 10.402, 8.494], [2.305, 1.253, 7.833], [4.96, 3.488, 11.987], [0.942, 1.291, 5.487], [7.701, 0.554, 7.791], [5.988, 5.991, 8.785], [3.509, 1.893, 8.74], [7.127, 9.944, 11.177], [7.639, 7.544, 12.016], [3.926, 4.712, 11.855], [0.524, 9.231, 5.616], [6.438, 8.588, 11.653], [4.21, 9.79, 13.524], [7.621, 4.321, 13.823], [8.339, 3.732, 8.562], [0.149, 5.344, 13.563], [3.242, 3.494, 8.749], [4.696, 9.592, 7.306], [5.389, 7.23, 6.536], [7.774, 2.646, 6.187], [4.857, 0.524, 6.604], [4.173, 8.086, 7.213], [8.426, 5.584, 10.444], [3.883, 7.493, 8.707], [3.593, 0.827, 5.621], [8.754, 4.04, 10.092], [2.692, 3.918, 14.713], [8.911, 6.788, 11.366], [1.544, 5.079, 7.574], [6.196, 0.616, 5.706], [7.978, 1.333, 12.597], [1.779, 9.867, 11.485], [9.955, 7.568, 10.369], [0.556, 6.672, 5.848], [9.572, 9.762, 12.3], [2.372, 4.292, 11.52], [10.387, 0.167, 5.974], [2.803, 8.039, 6.353], [2.924, 4.26, 7.344], [8.51, 0.218, 11.539], [10.269, 0.291, 7.584], [4.973, 2.724, 22.425], [8.533, 1.08, 22.814], [6.099, 4.501, 23.783], [6.39, 7.194, 18.666], [1.824, 6.247, 24.76], [5.055, 6.253, 22.16], [4.586, 8.04, 16.75], [1.332, 6.453, 21.148], [2.966, 4.177, 18.793], [5.575, 9.9, 16.653], [7.254, 8.641, 16.764], [8.43, 7.946, 22.864], [9.509, 0.999, 24.537], [7.886, 9.787, 21.22], [9.907, 2.954, 20.67], [6.097, 1.001, 23.79], [8.295, 2.748, 24.884], [3.154, 7.999, 24.721], [6.987, 6.253, 23.164], [6.938, 4.522, 19.408], [0.314, 8.357, 21.281], [1.824, 9.745, 24.763], [4.061, 8.012, 22.864], [6.988, 2.75, 23.165], [1.36, 2.502, 21.063], [8.293, 6.243, 24.88], [1.665, 4.498, 20.563], [8.634, 1.314, 18.547], [9.366, 1.168, 16.074], [0.264, 0.646, 20.918], [9.511, 4.499, 24.524], [6.239, 9.659, 18.689], [7.071, 4.464, 15.671], [3.15, 0.997, 24.71], [0.073, 2.741, 23.821], [1.344, 1.79, 16.238], [6.988, 9.751, 23.168], [8.436, 4.513, 22.752], [2.547, 6.106, 22.868], [8.293, 9.745, 24.89], [0.072, 6.246, 23.824], [0.071, 9.745, 23.833], [6.097, 8.001, 23.791], [0.784, 4.494, 25.597], [4.088, 4.472, 22.845], [4.1, 0.956, 22.888], [5.675, 5.826, 19.934], [8.596, 4.493, 20.552], [6.804, 2.95, 12.668], [3.901, 3.304, 17.247], [9.51, 7.999, 24.533], [8.908, 7.933, 20.883], [3.152, 4.501, 24.709], [2.91, 7.893, 21.134], [2.864, 1.009, 21.256], [2.632, 9.68, 22.96], [3.739, 0.635, 12.666], [2.068, 2.33, 19.139], [2.206, 0.674, 17.956], [5.06, 9.73, 22.294], [0.784, 0.999, 25.606], [8.749, 1.153, 20.708], [8.061, 3.126, 16.842], [3.977, 0.542, 17.196], [9.846, 6.073, 21.12], [1.823, 2.746, 24.758], [0.783, 7.993, 25.605], [7.343, 6.419, 21.113], [1.813, 9.719, 21.002], [4.186, 4.519, 20.408], [7.45, 2.646, 21.167], [2.444, 2.976, 22.825], [0.489, 0.247, 14.418], [3.85, 2.383, 15.446], [0.825, 9.039, 13.14], [5.021, 10.383, 14.79], [4.411, 6.544, 16.749], [9.67, 7.813, 14.936], [9.59, 5.112, 18.744], [5.697, 3.06, 14.88], [9.492, 6.599, 15.756], [0.676, 10.107, 16.934], [8.122, 6.148, 16.225], [1.35, 4.755, 17.674], [8.22, 1.627, 17.114], [7.69, 3.276, 10.991], [10.44, 6.738, 17.02], [3.183, 6.28, 15.815], [6.97, 0.926, 16.648], [4.095, 5.968, 18.174], [2.224, 9.682, 19.128], [8.524, 8.404, 18.953], [10.007, 5.268, 15.053], [9.844, 6.315, 12.585], [5.539, 5.707, 16.16], [1.097, 6.72, 19.128], [0.337, 5.768, 18.2], [0.352, 0.66, 15.883], [7.137, 8.478, 18.283]]}, "structure_after_r2SCAN": {"cell_angstrom": [10.5, 10.5, 31.0], "elements": "O O Si O Si Si Si O O O O Si O O O O O O O Si O Si O Si O Si Si O O Si O Si O O O O O Si O O Si O Si Si O O Si O O O O Si Si O O O Si O Si O O O O O O O O Si O Si Si O O O O O Hf O O Hf Hf Hf O O Hf O O O O O Hf O O Hf Hf Hf Hf O O O O O Hf O Hf O O O Hf O O O O O O O Hf Hf Hf Hf Hf O Hf Hf O O O O O O Hf O O Hf O O O Hf O O Hf O O O O Po Po O P O O O P O O O P O O O O O O O O O O O P P P", "tags": "101011100100100101101010100100100100001110111010000001001110011101100010112121111111211222211212121111211221211222221111112121111111211112211111111111111111111111111111111", "positions_angstrom": [[3.47, 1.167, 10.172], [4.858, 1.587, 7.862], [4.939, 6.792, 9.704], [4.294, 5.002, 6.94], [1.026, 3.379, 11.577], [2.673, 0.742, 11.514], [2.991, 5.384, 14.416], [9.667, 4.363, 6.345], [8.791, 8.791, 8.488], [1.523, 1.858, 11.781], [9.619, 6.216, 8.008], [8.195, 3.984, 6.966], [4.083, 5.522, 13.249], [8.882, 0.385, 5.394], [7.023, 5.058, 6.61], [10.392, 3.577, 10.402], [2.601, 3.229, 6.129], [2.901, 8.989, 13.96], [9.127, 0.494, 10.028], [2.325, 1.642, 6.23], [0.268, 3.844, 12.945], [7.65, 1.052, 6.239], [4.264, 5.769, 10.71], [9.894, 7.629, 8.745], [5.36, 8.751, 12.831], [5.708, 5.776, 7.197], [1.197, 8.036, 6.469], [1.632, 6.028, 13.82], [0.794, 8.129, 8.066], [0.125, 5.529, 6.914], [5.683, 7.994, 10.412], [8.999, 10.402, 8.494], [2.305, 1.253, 7.833], [4.982, 3.445, 11.961], [0.942, 1.291, 5.487], [7.701, 0.554, 7.791], [5.988, 5.991, 8.785], [3.509, 1.893, 8.74], [7.172, 9.876, 11.23], [7.667, 7.458, 12.031], [3.95, 4.671, 11.831], [0.524, 9.231, 5.616], [6.477, 8.52, 11.684], [4.272, 9.73, 13.546], [7.672, 4.278, 13.778], [8.339, 3.732, 8.562], [0.204, 5.317, 13.552], [3.242, 3.494, 8.749], [4.696, 9.592, 7.306], [5.389, 7.23, 6.536], [7.774, 2.646, 6.187], [4.857, 0.524, 6.604], [4.173, 8.086, 7.213], [8.531, 5.494, 10.515], [3.883, 7.493, 8.707], [3.593, 0.827, 5.621], [8.795, 3.96, 10.092], [2.79, 3.813, 14.718], [8.967, 6.748, 11.383], [1.544, 5.079, 7.574], [6.196, 0.616, 5.706], [8.021, 1.293, 12.61], [1.85, 9.836, 11.524], [9.96, 7.556, 10.366], [0.556, 6.672, 5.848], [9.634, 9.725, 12.303], [2.391, 4.261, 11.505], [10.387, 0.167, 5.974], [2.803, 8.039, 6.353], [2.924, 4.26, 7.344], [8.552, 0.169, 11.556], [10.269, 0.291, 7.584], [5.077, 2.513, 22.417], [8.645, 0.887, 22.802], [6.201, 4.291, 23.774], [6.487, 7.089, 18.695], [1.926, 6.037, 24.751], [5.16, 6.045, 22.157], [4.664, 7.941, 16.761], [1.427, 6.249, 21.16], [3.075, 4.021, 18.784], [5.659, 9.798, 16.663], [7.336, 8.543, 16.785], [8.533, 7.739, 22.859], [9.611, 0.788, 24.529], [7.991, 9.593, 21.236], [10.012, 2.764, 20.699], [6.199, 0.79, 23.781], [8.397, 2.538, 24.875], [3.256, 7.789, 24.712], [7.089, 6.043, 23.156], [7.019, 4.368, 19.411], [0.413, 8.161, 21.278], [1.926, 9.534, 24.754], [4.159, 7.804, 22.857], [7.089, 2.54, 23.156], [1.476, 2.301, 21.05], [8.395, 6.033, 24.871], [1.767, 4.303, 20.571], [8.709, 1.253, 18.536], [9.426, 1.053, 16.083], [0.374, 0.451, 20.872], [9.613, 4.289, 24.516], [6.342, 9.558, 18.721], [7.145, 4.393, 15.624], [3.252, 0.786, 24.702], [0.174, 2.531, 23.812], [1.41, 1.676, 16.277], [7.089, 9.54, 23.159], [8.535, 4.316, 22.742], [2.654, 5.905, 22.869], [8.394, 9.534, 24.882], [0.174, 6.036, 23.815], [0.173, 9.534, 23.824], [6.198, 7.79, 23.783], [0.886, 4.284, 25.588], [4.193, 4.26, 22.836], [4.201, 0.743, 22.878], [5.773, 5.682, 19.929], [8.699, 4.305, 20.541], [6.827, 2.893, 12.648], [4.049, 3.205, 17.238], [9.611, 7.789, 24.524], [9.007, 7.744, 20.88], [3.254, 4.29, 24.7], [3.018, 7.687, 21.117], [2.971, 0.8, 21.244], [2.738, 9.471, 22.952], [3.837, 0.58, 12.668], [2.214, 2.162, 19.131], [2.289, 0.503, 17.955], [5.164, 9.517, 22.281], [0.886, 0.789, 25.598], [8.857, 0.972, 20.696], [8.137, 3.042, 16.788], [4.06, 0.43, 17.208], [9.942, 5.876, 21.118], [1.925, 2.536, 24.749], [0.885, 7.783, 25.596], [7.445, 6.236, 21.108], [1.923, 9.51, 20.979], [4.284, 4.356, 20.391], [7.55, 2.448, 21.157], [2.549, 2.763, 22.819], [0.561, 0.18, 14.432], [3.947, 2.293, 15.456], [0.878, 9.01, 13.144], [5.09, 10.329, 14.814], [4.486, 6.442, 16.748], [9.762, 7.752, 15.013], [9.695, 4.916, 18.737], [5.764, 2.973, 14.866], [9.564, 6.514, 15.788], [0.73, 9.972, 16.919], [8.195, 6.06, 16.253], [1.452, 4.586, 17.658], [8.284, 1.551, 17.103], [7.707, 3.204, 10.971], [10.526, 6.583, 17.047], [3.254, 6.183, 15.822], [7.021, 0.854, 16.662], [4.183, 5.852, 18.168], [2.315, 9.498, 19.102], [8.626, 8.281, 18.959], [10.048, 5.202, 15.034], [9.949, 6.363, 12.604], [5.613, 5.623, 16.132], [1.198, 6.522, 19.144], [0.437, 5.587, 18.198], [0.416, 0.559, 15.902], [7.231, 8.374, 18.304]]}, "run_times": ["melt and quench of 2 cells with the learned potential PET-MAD, 64 runs (171 atoms): 2,550 to 6,141 s each on 4 vCPUs (AMD EPYC, Intel Xeon).", "r²SCAN relaxation, 126 runs (171 atoms): 370 to 3,231 s each on 16 vCPUs (AMD EPYC, Intel Xeon).", "HSE06 single point, 4 runs (171 atoms): 713 to 1,000 s each on 16 vCPUs (AMD EPYC)."]}